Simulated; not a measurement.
{"property": "binding energies and charge levels of a defect pair", "host": "Hf₀.₅Zr₀.₅O₂ in hafnia's polar orthorhombic form, with Hf and Zr in alternate (001) planes", "formula": "HfZrO4", "space_group": "Pc", "defect": "Al on a site of Hf next to Ga on a site of Hf", "symbol": "Al_Hf–Ga_Hf", "method": "The defects' values and the gaps are calculated by DFT, and not measured. The main ones are the hybrid HSE06's, with PBE0's and r²SCAN's beside them where those were obtained. The program is the DFT code, a plane-wave PAW code, at 420 eV, with one mean-value k-point in each supercell. In every functional the cell is held at r²SCAN's lattice, and the host's sites and the distances between them are r²SCAN's. At each charge r²SCAN relaxed many starts in the small cell (sites, bonds made or broken, spins and random moves), and the best of those in the main cell. HSE06 then relaxed the best few at the charges that might be stable, with further starts where a carrier might settle on one atom. PBE0, whose gap is wider, relaxed HSE06's lowest states again. Charged cells have Kumagai and Oba's correction (Phys. Rev. B 89, 195205), by our own code, with the static permittivity. Band edges are the perfect crystal's in the same functional, a hybrid's from a coarse mesh plus r²SCAN's change to a fine one, and they aren't shifted to the measured gap. As a check of the size, r²SCAN's lowest structures were relaxed again in the large cell. There is no spin–orbit coupling, dispersion term or vibrational energy. Each run's spin is collinear and fixed. Open shells with no net spin were tried only on dangling bonds in a covalent crystal, or where some moments had turned over by themselves. Holes on separate anions were mostly tried only with parallel spins, so their net spin is undecided.", "known_error": "Against 60 measured levels of pairs, most of them in Si and none a deep one in an oxide, this method's HSE06 missed by 0.09 eV on average and by at most 0.42, so close levels or spins may be in the wrong order, and 14 of the 60 came out metastable or at or beyond a band's edge. Against 18 measured binding energies HSE06 missed by 0.21 eV on average and by at most 0.74, nearly always binding too strongly. Other functionals' values weren't checked against measurements. Levels in wide-gap oxides and nitrides are probably less sure, since they move with the share of exact exchange. The large cell moved about 95% of r²SCAN's levels and bindings by 0.09 eV or less, though it tends to move a layered host's further. Searching 61 defects again, with three times the random moves, found a lower state in HSE06 for 5 of them, by 0.2 to 0.5 eV, and at 7 of 183 stable charges.", "definitions": "The two parts are nearest neighbours of their kinds of site, and an interstitial lies beside its partner or on an atom beside it. A binding energy is the separate parts' energy less the pair's, so it's positive where they attract. At a fixed charge the parts share it in the cheapest way that their counted states allow, which may leave a hole (h⁺) or an electron (e⁻) to the crystal. At a given Fermi level each has its own stable charge, and electrons come and go at that level. A neutral defect is the lowest of its neutral state and its charged ones with their carriers given to the crystal, at the band's edge or self-trapped. Each charge has the lowest sites, shape and spin that were found for it, so a level may join states on unlike sites. Levels are thermodynamic. Stable charges, structures and unlabelled values are HSE06's. A level at or just beyond an edge is of a localised state, and may lie inside the real gap, above all where HSE06's is too narrow. Another functional's values are for the same charges, from its own valence band, and may lie outside its own gap. They're left out where no such state was obtained in it, or its lowest isn't counted. A state isn't counted if a carrier has over 30% of its weight spread on the far half of the atoms, so shallow, hydrogen-like levels are missing, and such a donor or acceptor shows as charged across the gap. Nor is one in which the host breaks down at an extreme charge, by joining its anions with more holes than the parts bring or by further atoms leaving their sites, though most that have a milder charge's shape do count, as do most pairs with v_O at +2. Such states weren't searched in full. A state's energy is its cell's less the perfect cell's, with its electrons exchanged at the valence band's top and no reservoir for its atoms. Its nearest atoms are in Å from its middle. An atom's moment is the spin in its share of the cell, which can be a neighbour's dangling bond's. A small v is a vacancy.", "notes_with_values_in_HSE06_unless_they_name_another_method": ["At charges of +5 and above the search is much less sure in this polar host. In HSE06, like defects in polar HfO₂ and Hf₀.₅Zr₀.₅O₂ differed there by up to 2 eV.", "Some of these results are doubtful; see the notes after them."], "band_gap_eV": {"HSE06": 5.58, "PBE0": 6.35, "r2SCAN": 4.47}, "binding_energies": {"at_fixed_charge": [{"reaction": "Al_Hf(0) + Ga_Hf(0) → Al_Hf–Ga_Hf(0)", "doubt": "Undecided, since in HSE06 it would move by -0.8 eV with the rearranged states that aren't counted.", "binding_eV": {"HSE06": 1.69, "PBE0": 1.69, "r2SCAN": 1.26, "r2SCAN_in_the_large_cell": 1.26}}, {"reaction": "Al_Hf(-1) + Ga_Hf(-1) → Al_Hf–Ga_Hf(-2)", "binding_eV": {"HSE06": 0.14, "PBE0": 0.14, "r2SCAN": 0.15, "r2SCAN_in_the_large_cell": 0.13}}, {"reaction": "Al_Hf(-1) + Ga_Hf(-3) → Al_Hf–Ga_Hf(-4)", "binding_eV": {"HSE06": 0.26, "PBE0": 0.26, "r2SCAN": 0.32, "r2SCAN_in_the_large_cell": 0.3}}], "by_fermi_level_in_HSE06": [{"fermi_level": "the host's own trapped hole's", "reaction": "Al_Hf(+1) + Ga_Hf(+1) + 2 e⁻ → Al_Hf–Ga_Hf(0)", "doubt": "Undecided, since in HSE06 it would move by -2.5 eV with the rearranged states that aren't counted.", "binding_eV": {"HSE06": 1.32}}, {"fermi_level": "mid-gap", "reaction": "Al_Hf(-1) + Ga_Hf(-1) → Al_Hf–Ga_Hf(-2)", "binding_eV": {"HSE06": 0.14}}, {"fermi_level": "the conduction band's bottom", "reaction": "Al_Hf(-1) + Ga_Hf(-3) → Al_Hf–Ga_Hf(-4)", "binding_eV": {"HSE06": 0.26}}], "between_neutral_defects_in_HSE06": {"binding_eV": {"HSE06": 1.69}, "with_their_carriers_in_the_crystal": []}}, "stable_charges_in_HSE06": [0, -2, -4], "charge_transition_levels": [{"transition": "(0/-2)", "above_valence_band_eV": {"HSE06": 1.72, "PBE0": 2.11, "r2SCAN": 0.85, "r2SCAN_in_the_large_cell": 0.86}, "below_conduction_band_in_HSE06_eV": 3.86}, {"transition": "(-2/-4)", "above_valence_band_eV": {"HSE06": 5.24, "PBE0": 5.63, "r2SCAN": 4.44, "r2SCAN_in_the_large_cell": 4.44}, "below_conduction_band_in_HSE06_eV": 0.34}], "levels_of_metastable_charges_between": [{"transition": "(0/-1)", "above_valence_band_eV": {"HSE06": 2.03, "r2SCAN": 1.02}, "below_conduction_band_in_HSE06_eV": 3.55}, {"transition": "(-1/-2)", "above_valence_band_eV": {"HSE06": 1.41, "r2SCAN": 0.69}, "below_conduction_band_in_HSE06_eV": 4.17}, {"transition": "(-2/-3)", "above_valence_band_eV": {"HSE06": 5.58, "r2SCAN": 4.76}, "below_conduction_band_in_HSE06_eV": 0.0}, {"transition": "(-3/-4)", "above_valence_band_eV": {"HSE06": 4.9, "r2SCAN": 4.12}, "below_conduction_band_in_HSE06_eV": 0.68}], "parts_alone": {"Al_Hf": {"stable_charges_in_HSE06": [1, 0, -1], "charge_transition_levels": [{"transition": "(+1/0)", "above_valence_band_eV": {"HSE06": 0.5, "PBE0": 0.89, "r2SCAN": -0.1}, "below_conduction_band_in_HSE06_eV": 5.08}, {"transition": "(0/-1)", "above_valence_band_eV": {"HSE06": 1.04, "PBE0": 1.42, "r2SCAN": 0.38, "r2SCAN_in_the_large_cell": 0.37}, "below_conduction_band_in_HSE06_eV": 4.54}]}, "Ga_Hf": {"stable_charges_in_HSE06": [1, 0, -1, -3], "charge_transition_levels": [{"transition": "(+1/0)", "above_valence_band_eV": {"HSE06": 0.55, "PBE0": 0.93, "r2SCAN": -0.11}, "below_conduction_band_in_HSE06_eV": 5.04}, {"transition": "(0/-1)", "above_valence_band_eV": {"HSE06": 0.85, "PBE0": 1.24, "r2SCAN": 0.22, "r2SCAN_in_the_large_cell": 0.21}, "below_conduction_band_in_HSE06_eV": 4.73}, {"transition": "(-1/-3)", "above_valence_band_eV": {"HSE06": 5.3, "PBE0": 5.69, "r2SCAN": 4.52, "r2SCAN_in_the_large_cell": 4.53}, "below_conduction_band_in_HSE06_eV": 0.28}], "levels_of_metastable_charges_between": [{"transition": "(-1/-2)", "above_valence_band_eV": {"HSE06": 5.43, "PBE0": 5.84, "r2SCAN": 4.62, "r2SCAN_in_the_large_cell": 4.63}, "below_conduction_band_in_HSE06_eV": 0.15}, {"transition": "(-2/-3)", "above_valence_band_eV": {"HSE06": 5.17, "PBE0": 5.55, "r2SCAN": 4.42, "r2SCAN_in_the_large_cell": 4.43}, "below_conduction_band_in_HSE06_eV": 0.41}]}}, "states": [{"method": "HSE06", "charge": 0, "stable_for_fermi_levels_eV": [0.0, 1.72], "net_spin_μB": 0, "structure": "One O lies between the sites, with 1 O at 1.46 Å, 1 Al at 1.87 Å and 1 Zr at 2.33 Å. One Ga lies on a 7-fold site of Hf, with 6 O at 1.89 to 2.45 Å. One Al lies 0.47 Å from a 7-fold site of Hf, with 6 O at 1.82 to 2.29 Å. A 3-fold site of O is empty, 1.08 Å from the O, 2.29 Å from the Ga and 2.45 Å from the Al.", "energy_eV": {"HSE06": 27133.771}, "of_which_Kumagai_Oba_correction_eV": 0, "nearest_atoms": ["O 0.94 -0.09 -0.52", "Ga -1.93 1.32 0.38", "Al 1.03 -1.58 0.60", "O 2.40 -0.16 -0.56", "O -0.40 -2.35 1.41", "O 2.16 -2.70 1.56", "O -2.60 -0.23 -0.47", "O -3.14 2.33 1.45", "O 1.41 -0.40 2.05", "O -1.20 0.35 1.92", "O -0.82 2.31 -0.89", "O 1.83 -2.60 -0.91", "Zr 0.59 1.34 -2.32", "O -0.48 2.78 1.62", "O -3.51 2.48 -1.09", "O 1.45 -0.31 -3.13", "O 1.87 2.40 -1.01", "O -0.88 -2.46 -1.12", "O -1.16 0.32 -3.01"], "next_state_found": {"method": "HSE06", "higher_by_eV": {"HSE06": 0.13}, "net_spin_μB": 0, "structure": "One O lies between the sites, with 1 O at 1.45 Å, 1 Al at 1.85 Å and 1 Zr at 2.44 Å. One Al lies 0.55 Å from a 7-fold site of Hf, with 5 O at 1.82 to 1.97 Å. One Ga lies on a 7-fold site of Hf, with 6 O at 1.90 to 2.46 Å. A 3-fold site of O is empty, 1.18 Å from the O, 2.47 Å from the Al and 2.29 Å from the Ga."}}, {"method": "HSE06", "charge": -1, "stable_for_fermi_levels_eV": null, "net_spin_μB": 1, "structure": "One Al lies 0.36 Å from a 7-fold site of Hf, with 6 O at 1.86 to 2.04 Å. One Ga lies on a 7-fold site of Hf, with 5 O at 1.89 to 2.35 Å. Those two atoms are 4.03 Å apart. Its largest moments, in μB, are 0.73 on O and 0.24 on O.", "energy_eV": {"HSE06": 27135.802}, "of_which_Kumagai_Oba_correction_eV": 0.454}, {"method": "HSE06", "charge": -2, "stable_for_fermi_levels_eV": [1.72, 5.24], "net_spin_μB": 0, "structure": "One Al lies on a 7-fold site of Hf, with 6 O at 1.86 to 2.15 Å. One Ga lies on a 7-fold site of Hf, with 6 O at 1.93 to 2.29 Å. Those two atoms are 3.64 Å apart.", "energy_eV": {"HSE06": 27137.214}, "of_which_Kumagai_Oba_correction_eV": 1.061, "nearest_atoms": ["Al -1.27 1.30 -0.01", "Ga 1.27 -1.30 0.01", "O -0.83 0.21 -1.45", "O -0.91 2.14 1.66", "O 0.28 -2.72 -0.86", "O -2.32 2.72 -0.80", "O 1.74 -2.19 1.69", "O 0.27 2.25 -0.78", "O -0.09 -0.19 1.00", "O 2.05 0.04 -1.30", "O -2.72 0.24 0.96", "O 2.93 -2.25 -0.84", "O 2.52 0.19 1.22", "O -3.35 -0.07 -1.58"], "next_state_found": {"method": "HSE06", "higher_by_eV": {"HSE06": 0.08}, "net_spin_μB": 0, "structure": "One Al lies on a 7-fold site of Hf, with 6 O at 1.88 to 2.10 Å. One Ga lies on a 7-fold site of Hf, with 6 O at 1.91 to 2.34 Å. Those two atoms are 3.59 Å apart."}}, {"method": "HSE06", "charge": -3, "stable_for_fermi_levels_eV": null, "net_spin_μB": 1, "structure": "One Al lies on a 7-fold site of Hf, with 6 O at 1.87 to 2.07 Å. One Ga lies on a 7-fold site of Hf, with 5 O at 1.96 to 2.43 Å. Those two atoms are 3.65 Å apart. Its largest moments, in μB, are 0.48 on Ga.", "energy_eV": {"HSE06": 27142.796}, "of_which_Kumagai_Oba_correction_eV": 1.782}, {"method": "HSE06", "charge": -4, "stable_for_fermi_levels_eV": [5.24, 5.58], "net_spin_μB": 0, "structure": "One Al lies on a 7-fold site of Hf, with 6 O at 1.83 to 2.04 Å. One Ga lies on a 7-fold site of Hf, with 4 O at 1.99 to 2.40 Å. Those two atoms are 3.52 Å apart.", "energy_eV": {"HSE06": 27147.695}, "of_which_Kumagai_Oba_correction_eV": 2.628, "nearest_atoms": ["Al -1.19 1.28 0.21", "Ga 1.19 -1.28 -0.21", "O -0.89 0.32 -1.33", "O -0.81 2.17 1.83", "O -2.16 2.73 -0.62", "O 0.44 -3.06 -0.67", "O -0.17 -0.13 1.24", "O 0.51 2.13 -0.52", "O -2.69 0.25 1.13", "O 3.17 -2.25 -0.76", "O 1.85 -2.19 1.92", "O 2.64 0.25 1.31", "O 2.84 0.56 -1.48"], "next_state_found": {"method": "HSE06", "higher_by_eV": {"HSE06": 0.18}, "net_spin_μB": 0, "structure": "One Al lies 0.45 Å from a 7-fold site of Hf, with 5 O at 1.79 to 2.26 Å. One Ga lies on a 7-fold site of Hf, with 7 O at 2.30 to 2.66 Å. Those two atoms are 3.40 Å apart."}}, {"method": "HSE06", "charge": -5, "stable_for_fermi_levels_eV": null, "net_spin_μB": 1, "structure": "One Ga lies 0.31 Å from a 7-fold site of Hf, with 4 O at 1.96 to 2.48 Å and 1 Zr at 2.80 Å. One Al lies on a 7-fold site of Hf, with 6 O at 1.80 to 2.02 Å. Those two atoms are 3.64 Å apart. Of the host's other atoms, these have drawn together: Zr–O from 3.23 to 2.63 Å. Its largest moments, in μB, are 0.43 on Zr.", "energy_eV": {"HSE06": 27153.401}, "of_which_Kumagai_Oba_correction_eV": 3.505}, {"method": "HSE06", "charge": -6, "stable_for_fermi_levels_eV": null, "net_spin_μB": 0, "structure": "One Al lies on a 7-fold site of Hf, with 6 O at 1.84 to 2.04 Å. One Ga lies 0.42 Å from a 7-fold site of Hf, with 3 O at 1.98 to 2.39 Å and 1 Zr at 2.70 Å. Those two atoms are 3.50 Å apart. Of the host's other atoms, these have drawn together: Zr–O from 3.23 to 2.34 Å.", "energy_eV": {"HSE06": 27159.024}, "of_which_Kumagai_Oba_correction_eV": 4.533}], "search": {"charges_tried": [-8, -7, -6, -5, -4, -3, -2, -1, 0, 1], "r2SCAN_relaxations_in_the_small_cell": 507, "r2SCAN_relaxations_in_the_main_cell": 71, "HSE06_relaxations": 43}, "host_crystal": {"lattice": "relaxed in r²SCAN", "primitive_cell_Å": ["0.0000 5.0513 0.0000", "-0.0078 0.0000 5.0786", "5.2656 0.0000 -0.0080"], "atoms_Å": ["Hf 0.1747 1.1744 0.0010", "Zr 5.1052 3.8692 2.5347", "Zr 2.4724 1.1821 2.5387", "Hf 2.8075 3.8769 -0.0031", "O 0.6838 2.1651 1.8207", "O 4.5383 2.8609 4.3656", "O 1.9054 2.1904 4.3696", "O 3.3166 2.8862 1.8166", "O 1.2180 4.8622 3.8199", "O 4.0558 0.1906 1.2611", "O 1.4230 4.8608 1.2651", "O 3.8508 0.1891 3.8159"], "static_permittivity_in_r2SCAN_xx_yy_zz": [20.5, 25.8, 24.5], "supercells": {"small": {"atoms": 96, "nearest_image_Å": 10.5}, "main": {"atoms": 144, "nearest_image_Å": 12.5, "matrix": [[-2, 1, -1], [1, -2, -1], [-1, -2, 1]], "k_point": [0.188, 0.187, -0.25]}, "large": {"atoms": 312, "nearest_image_Å": 16}}}, "notes_on_the_results": {"notes_with_values_in_HSE06_unless_they_name_another_method": ["Al_Hf–Ga_Hf(0) has more of the host's atoms off their sites than at -2, so its further carriers may be held by the rearranged host as much as by the defect.", "Al_Hf–Ga_Hf(-4) has more electrons than such parts usually hold, near the conduction band, so some may be the host's own.", "Al_Hf–Ga_Hf(-4) has a charge correction of 2.6 eV, so its energy is less sure.", "Al_Hf–Ga_Hf(+1) has a state in which atoms of the host have joined or left their sites to take the further holes, which isn't counted. It would lie under the less positive charges for a Fermi level below 0.89 eV.", "As the cell gives it, Al_Hf would also take the charge -5 within 0.5 eV of the conduction band. That isn't counted, as those electrons may be the host's own, and so may those of any level as near to that band.", "Al_Hf(+1) has a state in which atoms of the host have joined or left their sites to take the further holes, which isn't counted. It would lie under the less positive charges for a Fermi level below 1.34 eV. The state that is given lies 1.14 eV above it.", "Al_Hf(+2) has a state in which atoms of the host have joined or left their sites to take the further holes, which isn't counted. It would lie under the less positive charges for a Fermi level below 1.16 eV.", "Ga_Hf(-3) has more electrons than such parts usually hold, near the conduction band, so some may be the host's own.", "As the cell gives it, Ga_Hf would also take the charge -4 within 0.5 eV of the conduction band. That isn't counted, as those electrons may be the host's own, and so may those of any level as near to that band.", "Ga_Hf(-5) has a state in which atoms of the host have left their sites, which isn't counted, whether the host or a guest holds the further electrons. It would lie under the more positive charges for a Fermi level above 5.51 eV.", "Ga_Hf(-4) has a state in which atoms of the host have left their sites, which isn't counted, whether the host or a guest holds the further electrons. It would lie under the more positive charges for a Fermi level above 5.48 eV.", "Ga_Hf(-3) has a state in which atoms of the host have left their sites, which isn't counted, whether the host or a guest holds the further electrons. It would lie under the more positive charges for a Fermi level above 5.20 eV. The state that is given lies 0.20 eV above it.", "Ga_Hf(+1) has a state in which atoms of the host have joined or left their sites to take the further holes, which isn't counted. It would lie under the less positive charges for a Fermi level below 1.22 eV. The state that is given lies 1.04 eV above it.", "Ga_Hf(+2) has a state in which atoms of the host have joined or left their sites to take the further holes, which isn't counted. It would lie under the less positive charges for a Fermi level below 1.06 eV.", "In HSE06 the host traps a hole by itself, 0.34 eV from the band's edge, so a further one that a defect holds no more than 0.05 eV deeper isn't counted."]}, "run_times": ["search of many r²SCAN relaxations, four at a time, in the small cell, 12 runs (96 atoms): 921 to 3,838 s each on 16 vCPUs (AMD EPYC).", "r²SCAN relaxation, in the main cell, 72 runs: 64 to 563 s each on 8 vCPUs (AMD EPYC, Intel Xeon).", "HSE06 band edges, in the primitive cell (12 atoms): 27 s on 32 vCPUs (AMD EPYC).", "r²SCAN band edges, in the primitive cell, 2 runs (12 atoms): 9 to 48 s each on 32 vCPUs (AMD EPYC).", "HSE06 relaxation, in the main cell, 44 runs: 7 to 26 s each on one H100.", "r²SCAN relaxation, in the large cell: 78 s on 32 vCPUs (AMD EPYC).", "r²SCAN relaxation, in the large cell, 4 runs: 7 to 12 s each on one H100.", "PBE0 relaxation, in the main cell, 5 runs: 6 to 9 s each on one H100.", "PBE0 band edges, in the primitive cell (12 atoms): 24 s on 32 vCPUs (AMD EPYC)."]}